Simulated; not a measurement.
{"formula": "Rb2Li2CeS4", "space_group": "C2/m", "property": "electric field gradients and quadrupole couplings", "method": {"name": "r²SCAN+rVV10", "program": "dft", "known_error": "In our tests on 74 crystals, 83 quadrupole couplings of various elements lay typically 10% from the measured ones, and within 25% four times in five, though small ones can be far off."}, "notes": ["The gradients are for atoms at rest. Vzz is the tensor's principal value of largest size. A coupling is the size of eQVzz/h, for the isotope's tabulated quadrupole moment Q (Stone, IAEA, INDC(NDS)-0833, 2021). A site's number counts its element's sites in the structure's order.", "Spin–orbit coupling is left out, which can move the gradients at and beside Ce. In our tests it moved some heavy elements' by next to nothing, and Bi's in Bi₂Se₃ by over half.", "The remaining notes are on the crystal's structure and ground state.", "r²SCAN leaves the 4f electron of trivalent Ce at the Fermi level, which can make an insulator a metal. A partly filled 4f shell has several states in r²SCAN, and a calculation can end in one that is up to 0.1 eV per atom above the lowest.", "The gap in r²SCAN+rVV10 is typically 20 to 30% too narrow, by our tests."], "caution": "The crystal's structure or ground state is in some doubt; see the notes after the results.", "values": {"sites": {"Rb": {"Vzz_1e21_V_per_m2": -2.4, "asymmetry": 0.11, "isotope": "87Rb", "quadrupole_coupling_size_MHz": 7.73, "highest_NQR_line_MHz": 3.87}, "Li": {"Vzz_1e21_V_per_m2": -0.05, "asymmetry": 0.7, "Vzz_axis": "along b", "isotope": "7Li", "quadrupole_coupling_size_MHz": 0.048, "highest_NQR_line_MHz": 0.026}, "Ce": {"Vzz_1e21_V_per_m2": 9.43, "asymmetry": 0.05}, "S1": {"Vzz_1e21_V_per_m2": -0.91, "asymmetry": 0.47, "isotope": "33S", "quadrupole_coupling_size_MHz": 1.53, "highest_NQR_line_MHz": 0.793}, "S2": {"Vzz_1e21_V_per_m2": -0.67, "asymmetry": 0.16, "isotope": "33S", "quadrupole_coupling_size_MHz": 1.12, "highest_NQR_line_MHz": 0.561}}}, "structure": {"cell": {"a": 14.881, "b": 4.135, "c": 7.592, "beta": 109.71}, "sites": [["Rb", "4i", 0.1382, 0, 0.5623], ["Li", "4i", 0.3182, 0, 0.0116], ["Ce", "2a", 0, 0, 0], ["S", "4i", 0.1935, 0, 0.1592], ["S", "4i", 0.4822, 0, 0.2265]], "relaxed_in": "r²SCAN+rVV10", "starting_structure": "a calculated one from the Alexandria database"}, "ground_state": {"method": "r²SCAN+rVV10", "program": "dft", "energy_above_hull_meV_per_atom": 0, "magnetic_order": "none"}, "notes_on_the_results": {"notes": ["The remaining notes are on the crystal's structure and ground state.", "Its Ce comes out tetravalent, with no moment, which is doubtful in a compound without N, O, F or Cl: in our tests Ce was trivalent in all 30 such compounds that had a gap and a measured structure, though most of their formulas ask for that. So the real crystal, if it exists, may have moments on Ce, and then a narrower gap or none, whatever the method's usual error."]}, "run_times": {"this_property": ["r²SCAN+rVV10 single point with electric field gradients (9 atoms, 200 k-points): 16 s on 16 vCPUs (Intel Xeon)."]}}